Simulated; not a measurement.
{"material": "Mg(0001) on Ti₂N(101) (anti-rutile structure)", "family": "metal films on conducting carbides and nitrides", "design": {"metal": "Mg(0001)", "substrate": "Ti2N(101)"}, "interface": "Mg(0001) on Ti₂N(101) (anti-rutile structure)", "metal_structure": "hcp", "model": "A clean film on a clean face, at 0 K. It is strained to a common cell with at least six of its atoms to a layer, and never to a smaller one or a multiple of that, even where the two lattices match, so it usually meets the face at many different sites. The work of adhesion is the work to part them, or twice the metal's surface energy if that is less. The contact angle follows from it by the Young–Dupré equation.", "method": "r²SCAN+rVV10 with PAW at 450 eV, in the DFT code. The learned potential PET-MAD searched for the face's reconstruction and the film's placing, and DFT relaxed the lowest that it found, with the ceramic's lower half held and the film's outer layers rigid. There is no dipole correction. Each material's crystal and surface energy, and an insulator's band edges, were calculated once beforehand, and aren't among this design's timed runs.", "check_against_measurements": {"summary": "The work of adhesion was compared with published wetting, mostly read at second hand (Samsonov 1980, Xiao 1996, Nicholas 1998, Frage 2002, and others). Nearly all is of liquid drops, whose works were divided by 0.78, the median ratio of the liquids' measured tensions to the calculated surface energies. Only six pairs on these crystals were scored, too few for a verdict. Changes between Ag, Cu, Co and Ni on TiN were 0.89 J/m² off, against 1.68 for predicting none. The one change of substrate was 2.7 J/m² off, against a single doubtful angle for Co on ZrN, so the least change is supported only for a change of metal. On TiN and TiC, Ag, Cu, Co and Sn came out 0.5 to 1.2 J/m² too high. Pairs that reacted in the laboratory or were disputed were left out, though some are allowed here, such as Co on TiC. The angle was not scored, and the height is unchecked. Those six are all on the rock salt structure. Two that were found later, Cu on Mo₂C and Ag on Ti₂SnC, were missed by 0.1 and 0.2 J/m². The second was calculated to wet fully, so its value is just twice silver's surface energy. The other structures are unchecked, as are films of Sb, Bi and compounds.", "properties": {"work of adhesion": {"bar": "missed, with an error in a change of 1.30 J/m² where at most 0.45 was allowed, on 4 independent changes where 8 were needed", "least_change_taken_as_resolved": "1.5 J/m²"}}}, "caution": "Some of these results are doubtful; see the notes after them.", "work_of_adhesion_J_per_m2": 1.33, "work_to_part_J_per_m2": 2.04, "work_to_part_before_sides_relax_J_per_m2": 2.38, "work_to_part_by_PET_MAD_J_per_m2": 1.8, "given_back_as_sides_relax_J_per_m2": {"film": 0.26, "ceramic": 0.08}, "contact_angle_degrees": 0, "metal_surface_energy_J_per_m2": 0.66, "ceramic_surface_energy_mean_of_both_faces_J_per_m2": 2.99, "first_layer_above_highest_ceramic_atom_angstrom": 2.05, "first_layer_to_nearest_ceramic_atom": {"Mg–Ti": {"least_angstrom": 2.91, "mean_angstrom": 2.96, "film_atoms": 6, "film_atoms_near_the_least": 6, "near_means_within_angstrom": 0.35}, "Mg–N": {"least_angstrom": 2.26, "mean_angstrom": 2.99, "film_atoms": 6, "film_atoms_near_the_least": 2, "near_means_within_angstrom": 0.35}}, "in_the_top_angstrom_of_a_cell_of_the_bare_face": "2 Ti and 2 N", "area_angstrom2": 56.9, "film_principal_strains": [0.0475, 0.0312], "angle_as_laid_between_film_shortest_in_plane_bond_and_face_shortest_repeat_degrees": 0.0, "k_mesh": [5, 3, 1], "crystals": ["Ti₂N is indexed in P42/mnm, with a = 4.925 Å, c = 3.019 Å, as DFT relaxed it. It started from the Crystallography Open Database's entry 1100031, which PET-MAD relaxed first."], "structure_relaxed_by_PET_MAD": {"cell_angstrom": [[-5.776, 0.0, 0.0], [0.0, -9.85, 0.0], [0.0, 0.0, 29.736]], "elements": ["Ti", "Ti", "Ti", "Ti", "N", "N", "N", "N", "Ti", "Ti", "Ti", "Ti", "Ti", "Ti", "Ti", "Ti", "N", "N", "N", "N", "Ti", "Ti", "Ti", "Ti", "Ti", "Ti", "Ti", "Ti", "N", "N", "N", "N", "Ti", "Ti", "Ti", "Ti", "Ti", "Ti", "Ti", "Ti", "N", "N", "N", "N", "Ti", "Ti", "Ti", "Ti", "Mg", "Mg", "Mg", "Mg", "Mg", "Mg", "Mg", "Mg", "Mg", "Mg", "Mg", "Mg", "Mg", "Mg", "Mg", "Mg", "Mg", "Mg", "Mg", "Mg", "Mg", "Mg", "Mg", "Mg"], "positions_angstrom": [[-4.244, -1.518, 5.503], [-4.244, -6.443, 5.503], [-1.361, -0.95, 5.5], [-1.361, -5.875, 5.5], [-0.214, -2.518, 5.941], [-0.214, -7.443, 5.941], [-3.103, -4.868, 5.941], [-3.103, -9.793, 5.941], [-1.957, -3.369, 6.743], [-1.957, -8.294, 6.743], [-4.846, -4.019, 6.745], [-4.846, -8.944, 6.745], [-0.134, -1.486, 7.863], [-0.134, -6.412, 7.863], [-3.022, -0.977, 7.863], [-3.022, -5.902, 7.863], [-1.834, -2.47, 8.602], [-1.834, -7.395, 8.602], [-4.722, -4.918, 8.602], [-4.722, -9.843, 8.602], [-3.486, -3.463, 9.362], [-3.486, -8.388, 9.362], [-0.598, -3.924, 9.362], [-0.598, -8.849, 9.362], [-1.751, -1.474, 10.413], [-1.76, -6.393, 10.424], [-4.64, -0.987, 10.413], [-4.65, -5.918, 10.425], [-3.402, -2.449, 11.176], [-3.415, -7.362, 11.192], [-0.528, -4.947, 11.192], [-0.514, -0.01, 11.176], [-5.067, -3.462, 11.902], [-5.073, -8.373, 11.943], [-2.185, -3.938, 11.946], [-2.178, -8.848, 11.902], [-3.311, -1.514, 13.028], [-3.327, -6.421, 13.065], [-0.421, -0.946, 13.028], [-0.437, -5.889, 13.067], [-5.029, -2.452, 13.71], [-5.022, -7.386, 13.846], [-2.136, -4.924, 13.846], [-2.14, -0.008, 13.71], [-0.867, -3.416, 14.368], [-0.901, -8.429, 14.383], [-3.791, -3.88, 14.384], [-3.753, -8.893, 14.367], [-4.927, -6.581, 15.954], [-7.814, -5.733, 15.949], [-5.371, -10.377, 16.396], [-8.176, -8.595, 16.942], [-5.293, -13.572, 16.942], [-8.261, -11.798, 16.409], [-6.134, -8.614, 19.112], [-9.25, -6.844, 19.092], [-6.349, -11.816, 19.141], [-9.236, -10.355, 19.14], [-6.361, -5.484, 19.088], [-9.023, -13.563, 19.113], [-5.305, -6.984, 21.673], [-8.194, -5.342, 21.673], [-5.305, -10.267, 21.673], [-8.194, -8.625, 21.673], [-5.305, -13.55, 21.673], [-8.194, -11.909, 21.673], [-6.268, -8.625, 24.236], [-9.156, -6.984, 24.236], [-6.268, -11.909, 24.236], [-9.156, -10.267, 24.236], [-6.268, -5.342, 24.236], [-9.156, -13.55, 24.236]]}, "structure_relaxed_by_DFT": {"cell_angstrom": [[-5.776, 0.0, 0.0], [0.0, -9.85, 0.0], [0.0, 0.0, 29.736]], "elements": ["Ti", "Ti", "Ti", "Ti", "N", "N", "N", "N", "Ti", "Ti", "Ti", "Ti", "Ti", "Ti", "Ti", "Ti", "N", "N", "N", "N", "Ti", "Ti", "Ti", "Ti", "Ti", "Ti", "Ti", "Ti", "N", "N", "N", "N", "Ti", "Ti", "Ti", "Ti", "Ti", "Ti", "Ti", "Ti", "N", "N", "N", "N", "Ti", "Ti", "Ti", "Ti", "Mg", "Mg", "Mg", "Mg", "Mg", "Mg", "Mg", "Mg", "Mg", "Mg", "Mg", "Mg", "Mg", "Mg", "Mg", "Mg", "Mg", "Mg", "Mg", "Mg", "Mg", "Mg", "Mg", "Mg"], "positions_angstrom": [[-4.244, -1.518, 5.503], [-4.244, -6.443, 5.503], [-1.361, -0.95, 5.5], [-1.361, -5.875, 5.5], [-0.214, -2.518, 5.941], [-0.214, -7.443, 5.941], [-3.103, -4.868, 5.941], [-3.103, -9.793, 5.941], [-1.957, -3.369, 6.743], [-1.957, -8.294, 6.743], [-4.846, -4.019, 6.745], [-4.846, -8.944, 6.745], [-0.134, -1.486, 7.863], [-0.134, -6.412, 7.863], [-3.022, -0.977, 7.863], [-3.022, -5.902, 7.863], [-1.834, -2.47, 8.602], [-1.834, -7.395, 8.602], [-4.722, -4.918, 8.602], [-4.722, -9.843, 8.602], [-3.486, -3.463, 9.362], [-3.486, -8.388, 9.362], [-0.598, -3.924, 9.362], [-0.598, -8.849, 9.362], [-1.752, -1.476, 10.416], [-1.762, -6.399, 10.425], [-4.64, -0.988, 10.415], [-4.65, -5.914, 10.425], [-3.406, -2.454, 11.175], [-3.422, -7.369, 11.187], [-0.534, -4.944, 11.187], [-0.518, -0.01, 11.174], [-5.095, -3.447, 11.889], [-5.101, -8.356, 11.927], [-2.213, -3.958, 11.927], [-2.207, -8.867, 11.888], [-3.308, -1.536, 13.026], [-3.32, -6.44, 13.056], [-0.419, -0.929, 13.026], [-0.431, -5.875, 13.057], [-5.033, -2.43, 13.725], [-5.037, -7.372, 13.829], [-2.149, -4.943, 13.828], [-2.146, -0.035, 13.724], [-0.901, -3.412, 14.321], [-0.942, -8.401, 14.354], [-3.83, -3.916, 14.354], [-3.788, -8.903, 14.321], [-4.938, -6.598, 15.946], [-7.826, -5.72, 15.945], [-5.377, -10.376, 16.358], [-8.248, -8.614, 16.903], [-5.359, -13.558, 16.903], [-8.265, -11.796, 16.362], [-6.174, -8.591, 19.082], [-9.235, -6.875, 19.119], [-6.372, -11.802, 19.12], [-9.261, -10.371, 19.12], [-6.347, -5.447, 19.119], [-9.062, -13.582, 19.083], [-5.313, -6.983, 21.645], [-8.201, -5.342, 21.645], [-5.313, -10.266, 21.645], [-8.201, -8.625, 21.645], [-5.313, -13.55, 21.645], [-8.201, -11.908, 21.645], [-6.275, -8.625, 24.208], [-9.164, -6.983, 24.208], [-6.275, -11.908, 24.208], [-9.164, -10.266, 24.208], [-6.275, -5.341, 24.208], [-9.164, -13.55, 24.208]]}, "work_of_adhesion_is_capped": "The calculated work to part is larger than the metal's own work of cohesion, so the work of adhesion is the latter. The work to part is the interface's, and a margin of under about 0.1 J/m² doesn't settle which would break first.", "notes_on_the_results": {"known_limit": "The work to part is the strained film's, while the metal's surface energy is the unstrained one. The contact angle, the cap on the work of adhesion and any interface energy therefore mix the two, and may be biased where the strain changes the film's area by over 5%, as it does in this cell. The size of that bias wasn't calculated. "}, "run_times": ["search of a film's placings with PET-MAD (72 atoms): 51 s on 16 vCPUs (AMD EPYC).", "r²SCAN+rVV10 relaxation of a slab, 5 runs (24 to 72 atoms): 14 to 172 s each on 16 vCPUs (AMD EPYC)."]}